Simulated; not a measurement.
{"step": "NH3* → NH2* + H*", "face": "hexagonal MoSi₂(10-11)", "about": "Part of a network of reactions for the thermal atomic layer deposition of MoSi2 on itself. The slab was cut from the crystal at rev-vdW-DF2's lattice (a = 4.612, c = 6.600 Å), and is 6.8 Å thick, with its lowest 45% of atoms held and Si outermost. In rev-vdW-DF2 it had the lowest surface energy, by only 0.7%, of 24 endings of 6 low-index faces that aren't polar, each in its smallest cell, at chemical potentials midway between those of the film's equilibria with its two neighbouring solids. In rev-vdW-DF2's tests of this slab with Cl, CO and an adatom, a finer k-mesh than the energies' moved an energy of adsorption by up to 0.02 eV (1.5%), a wider cell (where the site was the same) by 0.02 eV (1.3%), and more held layers by 0.03 eV (2.0%), where the percentages are of those energies' mean size. The solid MoSi2 of a cycle's reactions is the usual form, against which this one's static energy is +0.028 eV an atom in rev-vdW-DF2. The film is taken to be this form of the crystal, though it may grow in another, or be amorphous.", "method": "Plane-wave PAW DFT in our DFT code. rev-vdW-DF2 made the structures and vibrations, from starts that learned potentials proposed, and r²SCAN+rVV10, optB88-vdW and RPBE are single points on those structures. optB88-vdW is close kin to rev-vdW-DF2, so their agreement shows little, and RPBE has no dispersion, so it binds large fragments too weakly. A star marks what is adsorbed. Each fragment is alone in its cell on a clean face, where a film that grows is crowded and rough. Energies are electronic, with no zero-point energy unless they say so. The slab is Mo18Si42, with its lowest 27 atoms held, in a cell of 1.07 nm² by 22.5 Å, with a dipole correction. Its k-mesh is 2×2 shifted for structures and 3×3 for energies, which are extrapolated from a Gaussian smearing of 0.2 eV. Each energy had a search for lower electronic states. rev-vdW-DF2's also tested for a magnet, and the other methods have spin only where it found one. Wavenumbers are with the slab held still, so by the reduced mass the stretch of a bond to one of its atoms is too low, by up to about half where that atom is much the lighter. Reactants and products are each at their lowest found, and apart, from runs that aren't among those timed here. Free molecules and solids were relaxed in rev-vdW-DF2 too, in cells and meshes of their own, and each method has one cutoff for them and the slab. Atoms count as bonded within 1.22 times the sum of their covalent radii plus 0.1 Å, and hollows of different stacking aren't told apart.", "search": "The learned potential PET-MAD began 18 scans and 40 guesses with the bonds half made, and refined the lowest, which it also tried at 24 other places. Another learned potential climbed from 32 copies of the lowest tops. DFT tried 4 of the lowest paths, and a lower one may exist. Moves between sites and conformers are taken to be faster than the step. One calculator jumped between all these structures, which is the likely cause of any warning on its trajectory's energy.", "known_errors": ["Against 15 barriers of small molecules on Ru, Rh, Ir and NiAl, derived from measurements (three are those of functionals that match molecular beams, one of them RPBE), the mean absolute error was 0.41 eV (46% of the mean size) in rev-vdW-DF2, 0.50 (55%) in r²SCAN+rVV10, 0.35 (39%) in optB88-vdW and 0.16 (18%) in RPBE. On average rev-vdW-DF2 put the 7 from the gas 0.56 eV (77%) too low, the 5 splittings on the surface 0.29 eV (31%) too low and the 3 recombinations 0.28 eV (22%) too high. In rev-vdW-DF2, 29 differences between them of over 0.2 eV (0.87 on average) were 58% off, and 86% had the right sign. So rev-vdW-DF2 missed our pass mark (0.2 eV and 25%, with differences under 50% off and 85% right in sign). RPBE met it. Trends between faces are barely tested. No measured case had a halogen, a precursor or a large ligand, or was on Mo or a silicide.", "A random 162 steps were searched again on PET-MAD alone, about three times as hard and from another seed. In rev-vdW-DF2 its top was over 0.1 eV lower (about 14% of a typical barrier) in 24, and that much higher in 11. Only 10 of the lower ones were converged saddles that lead to the products, and those were at most 0.5 eV lower.", "As a test of the program alone, VASP made r²SCAN+rVV10 single points on the same structures for 1099 steps of smaller fragments without spin. Its barriers differed from our DFT code's by a mean 0.004 eV (0.6% of their mean size), and by at most 0.03."], "outcome": "The top is a saddle that was converged on DFT's forces, with a negative curvature along its mode. DFT relaxations from its two sides gave the structures before and after it. Those could stop at 0.05 eV/Å, so either may be a shelf and no true minimum.", "top_above_the_reactants_eV": {"rev-vdW-DF2": 0.89, "r²SCAN+rVV10": 0.93, "optB88-vdW": 0.88, "RPBE": 0.95, "range": "0.07 eV, 8% of their mean size (0.05 eV without RPBE)"}, "top_above_the_free_molecule_eV": {"rev-vdW-DF2": -0.06, "r²SCAN+rVV10": -0.17, "optB88-vdW": -0.03, "RPBE": 0.46, "range": "0.63 eV, 350% of their mean size (0.14 eV without RPBE)", "signs": "differ, but only by RPBE's"}, "reaction_energy_eV": {"rev-vdW-DF2": -0.74, "r²SCAN+rVV10": -0.86, "optB88-vdW": -0.79, "RPBE": -0.54, "range": "0.32 eV, 44% of their mean size (0.12 eV without RPBE)", "signs": "agree"}, "rates": {"about": "By transition-state theory, at kT/h over the highest in free energy of the top and the two sides, with no tunnelling, diffusion or count of equivalent paths. Where two fragments meet, a constant is per site, and is to be multiplied by both coverages. The adsorbate's atoms vibrate harmonically on a rigid slab, with imaginary modes and those under 50 cm⁻¹ raised to that, which understates the entropy of what is loosely bound.", "°C": [200, 300, 400], "forward": {"rev-vdW-DF2_zero_point_change_to_the_top_eV": -0.21, "rev-vdW-DF2_prefactor_over_the_top_at_300_°C_per_s": "3.1e+12", "log10_rate_constant_per_s": {"rev-vdW-DF2": [5.1, 6.4, 7.4], "r²SCAN+rVV10": [4.7, 6.1, 7.1], "optB88-vdW": [5.3, 6.6, 7.5], "RPBE": [4.5, 5.9, 6.9], "range": [0.8, 0.7, 0.6], "range_without_RPBE": [0.6, 0.5, 0.4]}}, "backward": {"rev-vdW-DF2_zero_point_change_to_the_top_eV": -0.08, "rev-vdW-DF2_prefactor_over_the_top_at_300_°C_per_s": "1.8e+13", "log10_rate_constant_per_s": {"rev-vdW-DF2": [-3.4, -0.4, 1.7], "r²SCAN+rVV10": [-5.1, -1.8, 0.5], "optB88-vdW": [-3.8, -0.7, 1.4], "RPBE": [-1.9, 0.8, 2.7], "range": [3.2, 2.6, 2.2], "range_without_RPBE": [1.7, 1.4, 1.2]}}, "from_the_gas": {"about": "Of an ideal gas that is trapped at every collision, and then either leaves or takes this step, on 15 sites a nm².", "collisions_per_site_and_s_at_10_Pa": [20000.0, 18000.0, 16000.0], "log10_chance_per_collision": {"rev-vdW-DF2": [-1.8, -2.0, -2.2], "r²SCAN+rVV10": [-0.7, -1.1, -1.3], "optB88-vdW": [-2.1, -2.2, -2.3], "RPBE": [-7.3, -6.6, -6.0], "range": [6.6, 5.5, 4.7], "range_without_RPBE": [1.4, 1.1, 1.0]}}}, "in_rev-vdW-DF2": {"apart": {"NH3*": "N to 1 Si", "H*": "H to 1 Mo and 1 Si", "NH2*": "N to 1 Mo and 1 Si"}, "along_the_path": {"before": {"eV_against_the_top_on_the_structures_mesh": -0.9, "parting_N1–H3_Å": 1.03, "bonded": "N to 1 Si"}, "top": {"eV_against_the_top_on_the_structures_mesh": 0.0, "parting_N1–H3_Å": 1.56, "bonded": "N to 1 Si; H to 1 Si"}, "after": {"eV_against_the_top_on_the_structures_mesh": -0.91, "parting_N1–H3_Å": 3.01, "bonded": "N to 1 Si; H to 1 Mo and 1 Si"}}, "at_the_top": {"bonds_to_the_slab_Å": {"N1–Si(s)": [1.83], "H3–Si(s)": [1.73]}, "own_bonds_Å": {"N1–H2": 1.03, "N1–H4": 1.03}, "bader_charge_e": -0.64, "bader_charges_e": {"N1": -1.34, "H2": 0.38, "H3": -0.05, "H4": 0.38}, "work_function_eV": {"clean": 5.07, "with_it": 4.55}, "largest_move_of_a_slab_atom_Å": 0.32, "wavenumbers_cm-1": "1163i 146 260 455 522 697 792 879 1180 1493 3327 3430", "structure_Å": "N1 0.00 0.00 1.17; H2 0.98 -0.02 1.47; H3 -0.53 1.43 0.84; H4 -0.62 -0.32 1.92; Si(s) -0.36 -0.70 -0.49; Si(s) -1.96 1.96 0.04"}}, "notes": ["No barrier was sought between the gas and its adsorbed state."], "run_times": ["a search for a fragment's poses with the learned potential PET-MAD (64 atoms): 87 s on 16 vCPUs (Intel Xeon).", "a search for a step's saddles with the learned potential PET-MAD (64 atoms): 1,081 s on 16 vCPUs (AMD EPYC).", "rev-vdW-DF2 search for a saddle and its ends in our DFT code, with the learned potential PET-MAD choosing the steps, 2 runs (64 atoms): 183 to 368 s each on 16 vCPUs (AMD EPYC).", "rev-vdW-DF2 relaxation of a slab in our DFT code (60 atoms): 35 s on 16 vCPUs (Intel Xeon).", "rev-vdW-DF2 single point on a slab in our DFT code, with a search for lower electronic states, 3 runs (60 to 64 atoms): 17 to 202 s each on 16 vCPUs (AMD EPYC).", "r²SCAN+rVV10 single point on a slab in our DFT code, with a search for lower electronic states, 2 runs (60 to 64 atoms): 61 to 131 s each on 16 vCPUs (AMD EPYC).", "optB88-vdW single point on a slab in our DFT code, with a search for lower electronic states, 2 runs (60 to 64 atoms): 53 to 101 s each on 16 vCPUs (Intel Xeon).", "RPBE single point on a slab in our DFT code, with a search for lower electronic states, 2 runs (60 to 64 atoms): 34 to 41 s each on 16 vCPUs (Intel Xeon).", "searches for saddles and their ends with a learned potential, and not DFT (64 atoms): 17 s on one shared H100.", "rev-vdW-DF2 force constants of an adsorbate by finite differences in our DFT code (64 atoms): 235 s on 16 vCPUs (Intel Xeon)."]}